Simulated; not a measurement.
{"material": "perovskite BaZrO₃ with 1 Y for Zr and 1 interstitial H in 8 formula units, in the lowest arrangement found, stress-free", "wanted": "its permittivity, soft modes and gap, as a capacitor's dielectric", "series": ["perovskite BaMO₃ with 1 Y for M and 1 interstitial H in 8 formula units, in the lowest arrangement found, stress-free: M changes", "perovskite BaZrO₃ with 1 M for Zr and 1 interstitial H in 8 formula units, in the lowest arrangement found, stress-free: M changes", "perovskite BaZrO₃ with 1 Y for Zr in 8 formula units, made neutral, in the lowest arrangement found, stress-free: what makes it neutral changes", "perovskite AZrO₃ with 1 Y for Zr and 1 interstitial H in 8 formula units, in the lowest arrangement found, stress-free: A changes"], "method": "Plane-wave PAW DFT in VASP 6.6.1 (a patched build, r10), at 0 K and without spin, in a neutral periodic cell, Ba₈Zr₇YHO₂₄. It has a cutoff of 600 eV, mostly the GW potentials, a correction for Pulay stress, and 8 k-points, moved a quarter of a step off Γ. The learned potential PET-MAD relaxed all 4 distinct arrangements of the added and missing atoms. It then searched for distortions from 37 shaken starts, and PBEsol relaxed its lowest 3 minima and went on from the lowest. Each functional relaxed the atoms and the lattice itself, and went on downhill wherever a vibration at Γ was unstable, alone or with a strain, whose stiffness was taken from the learned potential. So only distortions with this cell's period were tried. Force constants are by central differences: along all 120 directions in PBEsol, and along the soft and polar ones (28 in r²SCAN+rVV10 and 29 in the LDA) in the others, with PBEsol's between the rest. Optical permittivities and Born charges are by perturbation theory, which VASP doesn't have for meta-GGAs. So each permittivity that is labelled r²SCAN+rVV10 has that functional's structure and forces, but PBEsol's optical part and Born charges on that structure. For fields of 1 MV/cm, the atoms are relaxed at fixed strain under the field's forces on their zero-field Born charges, with the symmetry that the field leaves. Gaps are on a finer mesh through Γ. A hybrid's is for the r²SCAN+rVV10 structure, as PBEsol's gap there plus the hybrid's change from it on a coarse mesh. The dielectric-dependent hybrid is PBE0 with its share of exact exchange set to 1 over PBEsol's mean optical permittivity there.", "definitions": "Permittivities are relative and at fixed strain, for one domain with classical ions at 0 K, and have no part from moving walls, hopping defects or carriers. a, b and c are the conventional axes of the ideal perovskite structure, as this cell deforms them. Where it shears them, values along a, b and c are along the three perpendicular directions that lie nearest to them. A mean is a third of the trace. A numerical range is for every force constant being 0.1 eV/Å² stiffer or softer, and a permittivity is given as over a value where a direction that carries a dipole is too flat to resolve. The permittivity between two fields is the change in electric displacement over the change in field, each applied to the relaxed cell. An axis's soft mode is the lowest transverse vibration that gives at least a tenth of the ions' permittivity along it, or else the one that gives most. Where several give about a tenth, a slight change in the forces can change which that is. A negative frequency is an imaginary one. A polar distortion is one that allows a polarisation which the ions on their ideal sites wouldn't, and may be only a dopant's off-centring. Shifts are from the nearest ideal sites, less the anions' mean shift. Their polarisation has no part from the electrons, and includes that of the atoms that move around a dopant or vacancy, which isn't ferroelectricity. Space groups hold within 0.012 Å, and coordinations are Hoppe's effective ones. A cell's framework is the bonds of the cations on Zr's sites, up to 1.3 times each one's mean length. The cell counts as its phase while it keeps most of the ideal framework's bonds, gains few others, and keeps roughly its shape, so it may be tilted, distorted, or rebuilt around a dopant.", "known_errors": ["Against measurements, where the first method is judged by marks that were set beforehand. In these checks alone, a cell with any polar distortion counts as having a 1/ε of 0, since none of the measured crystals is ferroelectric.", "1/ε of zirconates, hafnates, scandates and like perovskites at room temperature, in r²SCAN+rVV10, PBEsol and the LDA: 22 values are off by a mean 10%, 13% and 11%, or with signs −2.5%, −8% and −2.3% (mark 20%). That passes.", "1/ε between undoped oxides or their axes, in r²SCAN+rVV10, PBEsol and the LDA: 20 changes are off by 23%, 24% and 26% of their mean size (mark 50%); the sign is right in 20, 20 and 20 of 20 (mark 80%). That passes. Scored again afterwards, with each polar cell's own permittivity: 20 changes are off by 24%, 26% and 26% of their mean size; the sign is right in 20, 19 and 20 of 20.", "1/ε with doping or alloying, in rutile, perovskites and MgO, where Al in rutile has only a sign, in r²SCAN+rVV10, PBEsol and the LDA: 7 changes are off by 132%, 122% and 136% of their mean size (mark 50%); the sign is right in 8, 5 and 7 of 10 (mark 80%). That misses. Scored again afterwards, with each polar cell's own permittivity: 7 changes are off by 62%, 72% and 63% of their mean size; the sign is right in 8, 6 and 7 of 10.", "The permittivity in a field has no check against measurements for such oxides.", "Undoped oxides' soft modes at room temperature, in r²SCAN+rVV10, PBEsol and the LDA: 11 values are off by a mean 17%, 27% and 15%, or with signs −14%, −27% and −9% (mark 15%). That misses.", "Undoped oxides' lattice constants at room temperature, in r²SCAN+rVV10, PBEsol and the LDA: 12 values are off by a mean 0.2%, 0.3% and 1.2%, or with signs −0.2%, −0.3% and −1.2% (mark 0.5%). That passes.", "Undoped oxides' optical permittivity, which for the first method is PBEsol's on its structure, in r²SCAN+rVV10, PBEsol and the LDA: 7 values are off by a mean 15%, 16% and 15%, or with signs 15%, 16% and 15% (mark 10%). That misses.", "Undoped oxides' gaps, mostly optical ones, in HSE06, the dielectric-dependent hybrid, r²SCAN+rVV10, PBEsol and the LDA: 18 values are off by a mean 8%, 6%, 29%, 42% and 40%, or with signs −2.6%, 3.0%, −29%, −42% and −40% (mark 10%); 11 changes are off by 38%, 20%, 38%, 48% and 43% of their mean size (mark 50%); the sign is right in 10, 11, 10, 9 and 10 of 11 (mark 80%). That passes.", "A ferroelectric cell's permittivity is that of one frozen domain. So a dopant or strain that makes it more polar can lower it here, and yet raise it at room temperature, by bringing the Curie point nearer. No such permittivity has a check against measurements.", "A finer k-mesh moved a soft mode's force constant by up to 0.1 eV/Å² in rutile, anatase and SrTiO₃, which is about 3% of a permittivity of 100, and 30% of one of 1,000. Equivalent axes can differ by as much. Four cases were repeated whole on finer meshes, which moved their gaps by under 1%.", "In the first 63 repeats in Quantum ESPRESSO, with other potentials, PBEsol's 1/ε differed by a median 3%. Soft crystals differed more: KTaO₃'s permittivity was about 330 here and 2,500 there, and BaO's 109 and 75.", "A doped cell is one arrangement, and not an average over them. So the arrangement, and the cell's shape, can decide the sign of a change, and of a trend with the share.", "The learned potential slightly favours polar forms. Of the first 135 cells that were searched again from another seed, two ended lower, by 1 and 4 meV per formula unit. "], "doubts": ["Some of these results are doubtful; see the notes after them."], "static_permittivity_along_a_b_c": {"r²SCAN+rVV10": [52.2, 41.4, 40.4], "PBEsol": [61.8, 47.0, 45.4], "LDA": [52.9, 41.9, 40.3]}, "mean_static_permittivity": {"r²SCAN+rVV10": 44.7, "PBEsol": 51.4, "LDA": 45.0}, "principal_static_permittivities": {"r²SCAN+rVV10": [39.5, 42.3, 52.3], "PBEsol": [42.7, 49.3, 62.2], "LDA": [37.9, 43.4, 53.8]}, "optical_permittivity_along_a_b_c": {"PBEsol on the r²SCAN+rVV10 structure": [4.76, 4.85, 4.81], "PBEsol": [4.76, 4.86, 4.83], "LDA": [4.76, 4.86, 4.82]}, "along a (the most polarisable axis in PBEsol)": {"static_permittivity's_numerical_range": {"r²SCAN+rVV10": [49.9, 55.2], "PBEsol": [58.1, 69.3], "LDA": [50.1, 58.1]}, "permittivity_between_fields_of_±1_MV_per_cm": {"r²SCAN+rVV10": 51.9, "PBEsol": 61.0, "LDA": 52.7}, "polarisation_gained_in_each_field_uC_per_cm2": {"r²SCAN+rVV10": [4.56, 4.45], "PBEsol": [5.41, 5.22], "LDA": [4.66, 4.5]}, "energy_stored_in_each_field_J_per_cm3": {"r²SCAN+rVV10": [2.28, 2.2], "PBEsol": [2.69, 2.58], "LDA": [2.33, 2.24]}}, "soft_mode_along_a_b_c_per_cm": {"r²SCAN+rVV10": [99, 132, 117], "PBEsol": [96, 128, 103], "LDA": [191, 135, 108]}, "its_share_of_the_ions'_permittivity": {"r²SCAN+rVV10": [0.17, 0.19, 0.21], "PBEsol": [0.12, 0.15, 0.15], "LDA": [0.19, 0.16, 0.14]}, "the_cell's_lowest_and_highest_optical_vibration_per_cm": {"PBEsol": [45, 3168]}, "gap_eV": {"r²SCAN+rVV10": 3.7, "PBEsol": 3.18, "LDA": 3.16, "HSE06": 4.73, "dielectric-dependent hybrid": 5.09}, "dielectric-dependent_hybrid's_share_of_exact_exchange": 0.208, "space_group": {"r²SCAN+rVV10": "P1, with a polar distortion", "PBEsol": "P1, with a polar distortion", "LDA": "P1, with a polar distortion"}, "a_b_c_A": {"r²SCAN+rVV10": [4.224, 4.238, 4.194], "PBEsol": [4.206, 4.22, 4.18], "LDA": [4.17, 4.189, 4.147]}, "angles_deg": {"r²SCAN+rVV10": [89.9, 90.2, 90.0], "PBEsol": [89.9, 90.4, 90.0], "LDA": [89.9, 90.5, 90.0]}, "volume_per_formula_unit_A3": {"r²SCAN+rVV10": 75.08, "PBEsol": 74.19, "LDA": 72.43}, "mean_polar_shift_of_Zr_along_a_b_c_A": {"r²SCAN+rVV10": [0.013, 0.0, 0.014], "PBEsol": [0.011, 0.0, 0.015], "LDA": [0.01, 0.0, 0.016]}, "polarisation_of_the_ions'_shifts_by_formal_charges_uC_per_cm2": {"r²SCAN+rVV10": 2.1, "PBEsol": 2.4, "LDA": 2.7}, "mean_angle_at_the_anions_that_join_octahedra_deg": {"r²SCAN+rVV10": 170.4, "PBEsol": 167.9, "LDA": 167.3}, "what_explains_them_in_r²SCAN+rVV10": {"by_element": {"Ba": {"mean_bond_A": 2.937, "shortest_bond_A": 2.687, "coordination": 11.0, "largest_shift_A": 0.12, "mean_PBEsol_born_charge_along_a_b_c_e": [2.72, 2.78, 2.7]}, "Zr": {"mean_bond_A": 2.106, "shortest_bond_A": 1.962, "coordination": 5.9, "largest_shift_A": 0.11, "mean_PBEsol_born_charge_along_a_b_c_e": [5.82, 5.98, 5.97]}, "Y": {"mean_bond_A": 2.202, "shortest_bond_A": 2.131, "coordination": 5.9, "largest_shift_A": 0.13, "mean_PBEsol_born_charge_along_a_b_c_e": [3.92, 4.67, 4.45]}, "O": {"largest_shift_A": 0.5, "mean_PBEsol_born_charge_along_a_b_c_e": [-2.8, -2.88, -2.86]}, "H": {"mean_bond_A": 0.977, "shortest_bond_A": 0.977, "coordination": 1.0, "largest_shift_A": 0.31, "mean_PBEsol_born_charge_along_a_b_c_e": [0.75, 0.33, 0.69]}}, "framework's_bonds": {"ideal": 48, "lost": 0, "new": 0}, "valence_edge": {"over_the_mean_potential_at_the_oxygen_cores_eV": 121.78, "elements'_shares": {"O": 0.98}}, "conduction_edge": {"over_the_mean_potential_at_the_oxygen_cores_eV": 125.49, "elements'_shares": {"Zr": 0.89, "Ba": 0.06, "O": 0.05}}}, "changes": {"from": "perovskite BaZrO₃, stress-free", "1000 over the mean static permittivity": {"r²SCAN+rVV10": 1.8, "PBEsol": 1.5, "LDA": 1.7, "methods_agree_on_the_sign": "yes"}, "the permittivity between fields of ±1 MV/cm along the most polarisable axis": {"r²SCAN+rVV10": 3.5, "PBEsol": 4.8, "LDA": 2.9, "methods_agree_on_the_sign": "yes"}, "the gap, in eV": {"r²SCAN+rVV10": -0.04, "PBEsol": -0.07, "LDA": -0.12, "HSE06": -0.02, "dielectric-dependent hybrid": 0.02, "methods_agree_on_the_sign": "too close to tell"}}, "r²SCAN+rVV10_structure": {"cell_A": [[8.447, 0.0, -0.017], [0.0, 8.477, 0.005], [-0.017, 0.005, 8.387]], "fractional_positions": {"Ba": "0.0017 0.9964 0.0054; 0.9996 0.9902 0.4953; 0.0024 0.5038 0.0052; 0.0003 0.5062 0.4987; 0.4981 0.9976 0.9980; 0.4988 0.9877 0.4952; 0.4980 0.5048 0.0003; 0.5004 0.5131 0.4925", "Zr": "0.2523 0.2499 0.2544; 0.2498 0.7501 0.2490; 0.2494 0.7500 0.7502; 0.7477 0.2499 0.2528; 0.7638 0.2494 0.7494; 0.7503 0.7500 0.2476; 0.7505 0.7500 0.7502", "Y": "0.2353 0.2494 0.7518", "O": "0.2157 0.2463 0.0118; 0.9993 0.2531 0.2859; 0.2468 0.9986 0.2559; 0.3092 0.2531 0.4953; 0.9893 0.2371 0.6957; 0.2647 0.9914 0.7491; 0.2628 0.7527 0.0022; 0.9997 0.7472 0.2366; 0.2534 0.5012 0.2497; 0.2385 0.7470 0.4983; 0.9982 0.7628 0.7621; 0.2348 0.5086 0.7561; 0.7797 0.2499 0.9973; 0.5026 0.2471 0.2107; 0.7544 0.9996 0.2490; 0.7057 0.2502 0.4998; 0.5063 0.2621 0.7709; 0.7384 0.0003 0.7506; 0.7371 0.7490 0.9998; 0.5007 0.7525 0.2594; 0.7473 0.5003 0.2495; 0.7620 0.7501 0.4983; 0.5019 0.7377 0.7377; 0.7629 0.4995 0.7491", "H": "0.4898 0.2542 0.6558"}}, "notes_on_the_results": {"doubts": ["In r²SCAN+rVV10, PBEsol and the LDA the cell is polar, so its permittivity may be a frozen ferroelectric's, and far from that at room temperature."]}, "run_times": ["a search with the learned potential PET-MAD (41 atoms): 315 s on 16 vCPUs (AMD EPYC).", "PBEsol relaxation in VASP, 4 runs (41 atoms): 520 to 783 s each on 32 vCPUs (AMD EPYC, Intel Xeon).", "PBEsol forces on displaced atoms in VASP, 15 runs (41 atoms): 1,220 to 2,812 s each on 32 vCPUs (AMD EPYC, Intel Xeon).", "r²SCAN+rVV10 relaxation in VASP, 3 runs (41 atoms): 719 to 1,723 s each on 32 vCPUs (AMD EPYC, Intel Xeon).", "PBEsol permittivity and Born charges by perturbation theory in VASP, 2 runs (41 atoms): 1,528 to 3,971 s each on 32 vCPUs (AMD EPYC).", "r²SCAN+rVV10 forces on displaced atoms in VASP, 11 runs (41 atoms): 937 to 1,960 s each on 32 vCPUs (AMD EPYC, Intel Xeon).", "r²SCAN+rVV10 relaxation under constant forces in VASP, 8 runs (41 atoms): 584 to 2,559 s each on 32 vCPUs (AMD EPYC, Intel Xeon).", "r²SCAN+rVV10 levels on a fine mesh in VASP (41 atoms): 1,245 s on 32 vCPUs (Intel Xeon).", "PBEsol relaxation under constant forces in VASP, 2 runs (41 atoms): 511 to 650 s each on 32 vCPUs (AMD EPYC).", "PBEsol levels on a fine mesh in VASP, 2 runs (41 atoms): 445 to 521 s each on 32 vCPUs (AMD EPYC, Intel Xeon).", "LDA relaxation in VASP (41 atoms): 764 s on 32 vCPUs (AMD EPYC).", "LDA forces on displaced atoms in VASP, 6 runs (41 atoms): 242 to 1,779 s each on 32 vCPUs (AMD EPYC, Intel Xeon).", "LDA permittivity and Born charges by perturbation theory in VASP (41 atoms): 3,546 s on 32 vCPUs (AMD EPYC).", "LDA relaxation under constant forces in VASP, 2 runs (41 atoms): 534 to 539 s each on 32 vCPUs (AMD EPYC).", "LDA levels on a fine mesh in VASP (41 atoms): 779 s on 32 vCPUs (AMD EPYC).", "HSE06 single point in VASP (41 atoms): 790 s on 32 vCPUs (AMD EPYC).", "dielectric-dependent hybrid single point in VASP (41 atoms): 937 s on 32 vCPUs (Intel Xeon)."]}